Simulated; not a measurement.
{"material": "amorphous Si₀.₉Sc₀.₁O₁.₉₅ on Si", "family": "amorphous insulators on silicon, germanium and other cubic channels", "design": {"channel": "Si", "host": "Si", "guest": "Sc", "share": 0.1, "nitrogen": 0}, "what": "one periodic stack of amorphous Si₀.₉Sc₀.₁O₁.₉₅ and Si(001), with two interfaces", "formula": "Sc4O100Si127", "method": "A stack is periodic, with two abrupt interfaces on Si(001), and has no native oxide, interlayer, hydrogen or fixed charge. The insulator has just enough extra anions to take the electrons of the faces' cut bonds. The insulator was melted and quenched between the faces by the learned potential PET-MAD, with every mass set to 25 u, under restraints that keep the channel whole, its back bonds free of anions, the anions apart and the film unpolarised. Then r²SCAN relaxed it for up to about eight steps at one k-point, with the channel's inner planes held, and lined up the two sides by the potentials at their atoms. The insulator's edges are medians over 6 cells of the glass alone, which PET-MAD quenched and r²SCAN relaxed. They are from PBE0 with 1/ε∞ of exact exchange, in one snapshot of PET-MAD's zero-point and 300 K vibrations. The channel's edges are HSE06's at r²SCAN's lattice, with the valence edge raised as spin–orbit coupling raises r²SCAN's. The code is our DFT code, but for the channel's lattice and spin–orbit shift and the glass's ε∞, which are VASP's.", "check_against_measurements": {"summary": "This method failed its check, against internal photoemission from one group on 12 channels and photoemission from seven groups on silicon. Between channels, a change in the insulator's conduction edge over the channel's valence edge was 0.68 eV off (root mean square), where 0.5 was allowed and predicting no change gives 0.70. A change of insulator was 0.69 eV off for electrons, against 0.64, and 0.87 for holes, against 0.92. Without silica, both were about twice as far off as predicting no change. Against internal photoemission, the conduction edges of insulators other than silica lay 0.5 eV too low on silicon, on average, and 0.5 eV too high on germanium. Barriers for holes were 0.7 eV too high on average, and Al₂O₃'s and HfO₂'s on silicon 0.9 to 2.3 eV too high. Nine of the alloy channels weren't compared, SiGe among them. The channel's gap, which the barrier for electrons subtracts, is unchecked, as are the density, the permittivity and the bonds.", "properties": {}}, "caveats": ["The potential feels no long-range field, and it sets where the ions near the interface end up, and so the interface's dipole. Melting eight pairs again in r²SCAN moved their mean barriers by up to 0.7 eV, and the standard errors leave that out.", "A stack has a gap if r²SCAN gives it over 0.3 eV at its one k-point. The others are averaged in, and the mean is unsound if they are the majority.", "By our own rule, a cell is partly crystallised if its cations' strongest Bragg peak is over half a perfect crystal's. Glassy ones have 0.15 to 0.4 of it, and some lie between.", "The hybrid's gaps of these glasses can miss those of real films by about 2 eV either way. Silica's is 9.9 eV against a measured 8.9 (Afanas'ev and Stesmans, 2000)."], "against_photoemission": "This very pair wasn't compared. In the check's SiO₂ on Si, the insulator's conduction edge over the channel's valence edge is 0.11 eV below the median of 3 series of measurements (whose values span 0.2 eV), and the barrier for holes is 1.13 eV above the median of 5 series of measurements (whose values span 0.5 eV). This design may miss by another amount.", "this_stack": {"electron_barrier_ev": 2.823, "hole_barrier_ev": 5.186, "r2scan_gap_at_one_k_point_ev": 1.094}, "mean_of_all_stacks": {"electron_barrier_ev": 2.849, "hole_barrier_ev": 5.161, "percent_with_a_gap": 90.0}, "partly_crystallised": false, "strongest_bragg_peak_of_the_cations": 0.207, "mean_atom_of_the_channel_faces": {"bonds_to_insulator_anions": 2.0, "bonds_to_insulator_cations": 0.0, "bonds_along_the_face": 0.0, "share_with_under_four_bonds": 0.0}, "largest_force_left_ev_angstrom": 0.124, "quench_ps": 13.8, "structure_from_learned_potential": {"lattice_angstrom": [[10.88, 0.0, 0.0], [0.0, 10.88, 0.0], [0.0, 0.0, 32.155]], "sites_fractional": [["Si", 0.985, 0.9839, 0.4249], ["Si", 0.2711, 0.2793, 0.4219], ["Si", 0.9626, 0.4852, 0.4171], ["Si", 0.2778, 0.7947, 0.4238], ["Si", 0.4801, 0.9989, 0.4099], ["Si", 0.7715, 0.2659, 0.4231], ["Si", 0.4797, 0.4835, 0.422], ["Si", 0.7827, 0.77, 0.423], ["Si", 0.1218, 0.3812, 0.3821], ["Si", 0.3603, 0.135, 0.3745], ["Si", 0.1249, 0.8795, 0.3814], ["Si", 0.3716, 0.6315, 0.3838], ["Si", 0.624, 0.3729, 0.3821], ["Si", 0.8792, 0.1251, 0.3819], ["Si", 0.633, 0.876, 0.3812], ["Si", 0.8686, 0.6296, 0.3756], ["Si", 0.0036, 0.2499, 0.3392], ["Si", 0.2429, 0.9999, 0.3363], ["Si", 0.0041, 0.7516, 0.3378], ["Si", 0.2492, 0.5051, 0.3397], ["Si", 0.5016, 0.2526, 0.3374], ["Si", 0.7532, 0.0025, 0.3385], ["Si", 0.5029, 0.7496, 0.3398], ["Si", 0.7435, 0.4984, 0.3374], ["Si", 0.125, 0.125, 0.2961], ["Si", 0.375, 0.375, 0.2961], ["Si", 0.125, 0.625, 0.2961], ["Si", 0.375, 0.875, 0.2961], ["Si", 0.625, 0.125, 0.2961], ["Si", 0.875, 0.375, 0.2961], ["Si", 0.625, 0.625, 0.2961], ["Si", 0.875, 0.875, 0.2961], ["Si", 0.0, 0.0, 0.2538], ["Si", 0.25, 0.25, 0.2538], ["Si", 0.0, 0.5, 0.2538], ["Si", 0.25, 0.75, 0.2538], ["Si", 0.5, 0.0, 0.2538], ["Si", 0.75, 0.25, 0.2538], ["Si", 0.5, 0.5, 0.2538], ["Si", 0.75, 0.75, 0.2538], ["Si", 0.125, 0.375, 0.2115], ["Si", 0.375, 0.125, 0.2115], ["Si", 0.125, 0.875, 0.2115], ["Si", 0.375, 0.625, 0.2115], ["Si", 0.625, 0.375, 0.2115], ["Si", 0.875, 0.125, 0.2115], ["Si", 0.625, 0.875, 0.2115], ["Si", 0.875, 0.625, 0.2115], ["Si", 0.0, 0.25, 0.1692], ["Si", 0.25, 0.0, 0.1692], ["Si", 0.0, 0.75, 0.1692], ["Si", 0.25, 0.5, 0.1692], ["Si", 0.5, 0.25, 0.1692], ["Si", 0.75, 0.0, 0.1692], ["Si", 0.5, 0.75, 0.1692], ["Si", 0.75, 0.5, 0.1692], ["Si", 0.125, 0.125, 0.1269], ["Si", 0.375, 0.375, 0.1269], ["Si", 0.125, 0.625, 0.1269], ["Si", 0.375, 0.875, 0.1269], ["Si", 0.625, 0.125, 0.1269], ["Si", 0.875, 0.375, 0.1269], ["Si", 0.625, 0.625, 0.1269], ["Si", 0.875, 0.875, 0.1269], ["Si", 0.0055, 0.9969, 0.0809], ["Si", 0.2537, 0.2443, 0.0811], ["Si", 0.0079, 0.4922, 0.0843], ["Si", 0.2531, 0.7483, 0.0843], ["Si", 0.4958, 0.005, 0.0863], ["Si", 0.7586, 0.2474, 0.0819], ["Si", 0.5079, 0.4938, 0.0841], ["Si", 0.7549, 0.7476, 0.0851], ["Si", 0.1342, 0.3707, 0.0372], ["Si", 0.3818, 0.1192, 0.0373], ["Si", 0.1326, 0.8683, 0.038], ["Si", 0.3896, 0.6267, 0.0442], ["Si", 0.6385, 0.3792, 0.0393], ["Si", 0.8862, 0.122, 0.0355], ["Si", 0.6298, 0.8855, 0.0488], ["Si", 0.8853, 0.6221, 0.0445], ["Si", 0.9859, 0.2742, 0.9906], ["Si", 0.2882, 0.9577, 0.9952], ["Si", 0.0276, 0.713, 0.9987], ["Si", 0.2509, 0.5236, 0.0016], ["Si", 0.5392, 0.2265, 0.9998], ["Si", 0.7305, 0.0105, 0.0001], ["Si", 0.5071, 0.7699, 0.0057], ["Si", 0.7868, 0.4935, 0.9965], ["Sc", 0.9241, 0.9962, 0.8458], ["O", 0.4578, 0.0747, 0.6642], ["O", 0.7403, 0.6844, 0.4624], ["O", 0.0067, 0.3128, 0.606], ["O", 0.9402, 0.0921, 0.5765], ["O", 0.8371, 0.204, 0.7407], ["O", 0.5327, 0.7621, 0.8496], ["O", 0.4163, 0.9291, 0.5324], ["Si", 0.8962, 0.34, 0.7378], ["O", 0.0092, 0.3048, 0.8611], ["O", 0.3455, 0.5849, 0.7612], ["Si", 0.5501, 0.2769, 0.7964], ["O", 0.2974, 0.6679, 0.5344], ["Si", 0.1389, 0.6717, 0.8711], ["O", 0.2197, 0.5536, 0.8875], ["O", 0.7775, 0.0856, 0.8658], ["O", 0.7925, 0.3097, 0.8963], ["Sc", 0.179, 0.1999, 0.878], ["Si", 0.534, 0.8383, 0.8073], ["Si", 0.3059, 0.9825, 0.5621], ["Si", 0.256, 0.5244, 0.5434], ["O", 0.4882, 0.301, 0.9603], ["O", 0.236, 0.0889, 0.5269], ["O", 0.5627, 0.7432, 0.5105], ["Si", 0.4581, 0.2922, 0.9111], ["Si", 0.054, 0.3311, 0.6544], ["O", 0.8811, 0.8642, 0.8076], ["O", 0.767, 0.5828, 0.6776], ["O", 0.6505, 0.9131, 0.6488], ["O", 0.5789, 0.8722, 0.9162], ["O", 0.6534, 0.6912, 0.6154], ["Si", 0.9511, 0.2377, 0.566], ["Si", 0.6089, 0.1227, 0.4835], ["Si", 0.256, 0.9301, 0.7331], ["O", 0.5137, 0.4138, 0.7824], ["Si", 0.6937, 0.805, 0.9391], ["O", 0.7994, 0.4519, 0.7436], ["O", 0.4294, 0.2046, 0.8167], ["O", 0.136, 0.4573, 0.6577], ["O", 0.3793, 0.3766, 0.4358], ["O", 0.362, 0.9083, 0.8849], ["O", 0.885, 0.8751, 0.4376], ["O", 0.6999, 0.115, 0.6861], ["Si", 0.2108, 0.564, 0.6329], ["Si", 0.634, 0.6237, 0.4921], ["O", 0.8268, 0.3115, 0.551], ["Sc", 0.3668, 0.2457, 0.5293], ["Si", 0.0384, 0.253, 0.8117], ["Si", 0.4713, 0.5107, 0.7477], ["O", 0.206, 0.8046, 0.7543], ["O", 0.1126, 0.9521, 0.6422], ["O", 0.1761, 0.8882, 0.5489], ["O", 0.9223, 0.5176, 0.532], ["Sc", 0.9909, 0.9298, 0.5903], ["O", 0.7822, 0.7353, 0.9059], ["Si", 0.4492, 0.1661, 0.6238], ["Si", 0.1275, 0.1441, 0.4964], ["O", 0.8694, 0.3768, 0.4343], ["Si", 0.4676, 0.8043, 0.8926], ["O", 0.5954, 0.5906, 0.7363], ["O", 0.785, 0.565, 0.9532], ["O", 0.7878, 0.5002, 0.6], ["O", 0.183, 0.2366, 0.8186], ["O", 0.5722, 0.2176, 0.8912], ["O", 0.3193, 0.9052, 0.6066], ["O", 0.5251, 0.1047, 0.4421], ["Si", 0.559, 0.8833, 0.5283], ["Si", 0.2221, 0.9259, 0.9029], ["O", 0.2282, 0.9859, 0.9496], ["O", 0.1307, 0.0169, 0.8766], ["O", 0.6317, 0.8874, 0.5709], ["O", 0.3886, 0.8944, 0.4294], ["O", 0.203, 0.6899, 0.824], ["Si", 0.8178, 0.0805, 0.7142], ["O", 0.9515, 0.3484, 0.6901], ["Si", 0.0781, 0.0654, 0.6787], ["O", 0.3185, 0.4917, 0.9583], ["O", 0.5946, 0.1403, 0.612], ["O", 0.44, 0.4341, 0.8931], ["Si", 0.9337, 0.3469, 0.9035], ["O", 0.5304, 0.2064, 0.5144], ["Si", 0.8005, 0.4604, 0.5523], ["O", 0.52, 0.9845, 0.8126], ["O", 0.5826, 0.4688, 0.6392], ["O", 0.0556, 0.7104, 0.5209], ["Si", 0.6072, 0.0533, 0.6547], ["Si", 0.8963, 0.6337, 0.9185], ["Si", 0.7445, 0.5835, 0.728], ["O", 0.9725, 0.1219, 0.8075], ["O", 0.3562, 0.543, 0.6387], ["O", 0.5536, 0.1716, 0.7582], ["O", 0.3634, 0.123, 0.5835], ["O", 0.4123, 0.7915, 0.784], ["O", 0.0422, 0.2346, 0.5239], ["Si", 0.4531, 0.0879, 0.7851], ["Si", 0.0295, 0.5709, 0.5045], ["O", 0.5387, 0.5479, 0.463], ["Si", 0.2387, 0.8549, 0.6451], ["O", 0.3989, 0.8583, 0.9848], ["O", 0.4164, 0.6758, 0.9123], ["O", 0.9991, 0.3469, 0.7743], ["O", 0.4371, 0.433, 0.7055], ["Si", 0.2886, 0.7104, 0.7834], ["O", 0.9518, 0.4883, 0.9127], ["O", 0.9313, 0.0659, 0.68], ["O", 0.3487, 0.023, 0.7564], ["O", 0.1398, 0.0175, 0.7204], ["O", 0.1749, 0.5347, 0.5853], ["O", 0.9997, 0.5743, 0.4556], ["O", 0.4093, 0.3055, 0.6339], ["O", 0.0123, 0.2609, 0.9387], ["O", 0.7692, 0.9171, 0.9622], ["O", 0.8211, 0.7011, 0.7448], ["O", 0.6138, 0.7227, 0.9732], ["Si", 0.1943, 0.7664, 0.5191], ["O", 0.6753, 0.2757, 0.8234], ["O", 0.8478, 0.8403, 0.6034], ["O", 0.6356, 0.1187, 0.9837], ["O", 0.8731, 0.3711, 0.9893], ["O", 0.3074, 0.8805, 0.6879], ["O", 0.1872, 0.7136, 0.6401], ["O", 0.2249, 0.229, 0.4687], ["O", 0.2215, 0.7897, 0.4705], ["Si", 0.7064, 0.2145, 0.8696], ["O", 0.6894, 0.5221, 0.5244], ["Si", 0.7006, 0.8305, 0.6107], ["O", 0.9679, 0.7223, 0.9531], ["O", 0.6325, 0.9813, 0.4985], ["Si", 0.6977, 0.5608, 0.6345], ["Si", 0.3505, 0.5412, 0.912], ["O", 0.8059, 0.9494, 0.7361], ["O", 0.7301, 0.1953, 0.4662], ["O", 0.1274, 0.1994, 0.6631], ["O", 0.3308, 0.2215, 0.905], ["O", 0.991, 0.6675, 0.8743], ["O", 0.1559, 0.4927, 0.507], ["O", 0.171, 0.7883, 0.9008], ["Si", 0.796, 0.8331, 0.7689], ["O", 0.3568, 0.4186, 0.5422], ["Si", 0.4474, 0.4363, 0.6559], ["O", 0.1428, 0.6204, 0.9901], ["O", 0.053, 0.0498, 0.4664], ["O", 0.6522, 0.8151, 0.7795]]}, "structure_after_r2scan": {"lattice_angstrom": [[10.88, 0.0, 0.0], [0.0, 10.88, 0.0], [0.0, 0.0, 32.155]], "sites_fractional": [["Si", 0.9794, 0.9812, 0.4251], ["Si", 0.2673, 0.2787, 0.4223], ["Si", 0.9535, 0.4805, 0.4192], ["Si", 0.2729, 0.7881, 0.4235], ["Si", 0.4692, 0.9962, 0.4139], ["Si", 0.7661, 0.2603, 0.423], ["Si", 0.4754, 0.4787, 0.4229], ["Si", 0.7781, 0.7711, 0.4239], ["Si", 0.1174, 0.3824, 0.3836], ["Si", 0.358, 0.1327, 0.3755], ["Si", 0.1216, 0.8775, 0.3818], ["Si", 0.37, 0.628, 0.384], ["Si", 0.6201, 0.3703, 0.3826], ["Si", 0.8762, 0.1231, 0.3816], ["Si", 0.6275, 0.879, 0.3837], ["Si", 0.865, 0.6283, 0.377], ["Si", 0.0024, 0.2491, 0.3394], ["Si", 0.241, 0.9982, 0.3364], ["Si", 0.0011, 0.749, 0.3381], ["Si", 0.2475, 0.503, 0.3397], ["Si", 0.4991, 0.25, 0.3375], ["Si", 0.7498, 0.9998, 0.3388], ["Si", 0.502, 0.7495, 0.3405], ["Si", 0.7417, 0.4967, 0.3378], ["Si", 0.125, 0.125, 0.2961], ["Si", 0.375, 0.375, 0.2961], ["Si", 0.125, 0.625, 0.2961], ["Si", 0.375, 0.875, 0.2961], ["Si", 0.625, 0.125, 0.2961], ["Si", 0.875, 0.375, 0.2961], ["Si", 0.625, 0.625, 0.2961], ["Si", 0.875, 0.875, 0.2961], ["Si", 0.0, 0.0, 0.2538], ["Si", 0.25, 0.25, 0.2538], ["Si", 0.0, 0.5, 0.2538], ["Si", 0.25, 0.75, 0.2538], ["Si", 0.5, 0.0, 0.2538], ["Si", 0.75, 0.25, 0.2538], ["Si", 0.5, 0.5, 0.2538], ["Si", 0.75, 0.75, 0.2538], ["Si", 0.125, 0.375, 0.2115], ["Si", 0.375, 0.125, 0.2115], ["Si", 0.125, 0.875, 0.2115], ["Si", 0.375, 0.625, 0.2115], ["Si", 0.625, 0.375, 0.2115], ["Si", 0.875, 0.125, 0.2115], ["Si", 0.625, 0.875, 0.2115], ["Si", 0.875, 0.625, 0.2115], ["Si", 0.0, 0.25, 0.1692], ["Si", 0.25, 0.0, 0.1692], ["Si", 0.0, 0.75, 0.1692], ["Si", 0.25, 0.5, 0.1692], ["Si", 0.5, 0.25, 0.1692], ["Si", 0.75, 0.0, 0.1692], ["Si", 0.5, 0.75, 0.1692], ["Si", 0.75, 0.5, 0.1692], ["Si", 0.125, 0.125, 0.1269], ["Si", 0.375, 0.375, 0.1269], ["Si", 0.125, 0.625, 0.1269], ["Si", 0.375, 0.875, 0.1269], ["Si", 0.625, 0.125, 0.1269], ["Si", 0.875, 0.375, 0.1269], ["Si", 0.625, 0.625, 0.1269], ["Si", 0.875, 0.875, 0.1269], ["Si", 0.004, 0.9975, 0.0819], ["Si", 0.2521, 0.2441, 0.0817], ["Si", 0.0068, 0.4922, 0.0844], ["Si", 0.2513, 0.7494, 0.0848], ["Si", 0.4931, 0.0062, 0.0872], ["Si", 0.7569, 0.2477, 0.0828], ["Si", 0.507, 0.4934, 0.0856], ["Si", 0.7529, 0.7493, 0.0865], ["Si", 0.1313, 0.3672, 0.0372], ["Si", 0.3752, 0.1161, 0.038], ["Si", 0.1271, 0.8689, 0.0389], ["Si", 0.3881, 0.6248, 0.0464], ["Si", 0.6328, 0.3777, 0.0409], ["Si", 0.8818, 0.12, 0.0372], ["Si", 0.6264, 0.8849, 0.051], ["Si", 0.8788, 0.6233, 0.0464], ["Si", 0.9757, 0.2718, 0.9928], ["Si", 0.2825, 0.954, 0.9961], ["Si", 0.0224, 0.7111, 0.0017], ["Si", 0.2483, 0.5232, 0.0048], ["Si", 0.5314, 0.2248, 0.003], ["Si", 0.7245, 0.0106, 0.0029], ["Si", 0.5034, 0.7688, 0.0088], ["Si", 0.7795, 0.4929, 0.0002], ["Sc", 0.871, 0.9835, 0.8465], ["O", 0.4391, 0.0555, 0.6609], ["O", 0.7354, 0.6877, 0.4641], ["O", 0.9803, 0.302, 0.6062], ["O", 0.9262, 0.0829, 0.573], ["O", 0.8222, 0.1807, 0.7409], ["O", 0.537, 0.7692, 0.8486], ["O", 0.4022, 0.924, 0.5296], ["Si", 0.8667, 0.3228, 0.7381], ["O", 0.0256, 0.2971, 0.862], ["O", 0.3143, 0.5765, 0.7576], ["Si", 0.5065, 0.2691, 0.7982], ["O", 0.2872, 0.6592, 0.5367], ["Si", 0.1257, 0.6706, 0.8712], ["O", 0.2142, 0.5611, 0.8897], ["O", 0.7286, 0.0711, 0.8659], ["O", 0.7967, 0.2949, 0.8861], ["Sc", 0.2184, 0.1934, 0.859], ["Si", 0.5089, 0.8313, 0.8047], ["Si", 0.2933, 0.9781, 0.5596], ["Si", 0.2486, 0.5135, 0.5426], ["O", 0.4725, 0.3029, 0.9652], ["O", 0.2219, 0.0885, 0.5282], ["O", 0.5545, 0.738, 0.5116], ["Si", 0.4465, 0.3028, 0.9157], ["Si", 0.0279, 0.3202, 0.6541], ["O", 0.8303, 0.8491, 0.8096], ["O", 0.7379, 0.575, 0.6786], ["O", 0.6463, 0.9031, 0.6491], ["O", 0.5793, 0.8705, 0.918], ["O", 0.6383, 0.6827, 0.6146], ["Si", 0.9346, 0.2303, 0.564], ["Si", 0.6024, 0.1177, 0.4859], ["Si", 0.2189, 0.9183, 0.7299], ["O", 0.4638, 0.406, 0.7871], ["Si", 0.6904, 0.8022, 0.9421], ["O", 0.7608, 0.4277, 0.7413], ["O", 0.3885, 0.1861, 0.8197], ["O", 0.1073, 0.4486, 0.6571], ["O", 0.3764, 0.3721, 0.4397], ["O", 0.3664, 0.9093, 0.886], ["O", 0.8808, 0.874, 0.4406], ["O", 0.6641, 0.0924, 0.694], ["Si", 0.1889, 0.5513, 0.6323], ["Si", 0.629, 0.6224, 0.4919], ["O", 0.8104, 0.3043, 0.5495], ["Sc", 0.3648, 0.2383, 0.5245], ["Si", 0.0123, 0.2439, 0.812], ["Si", 0.4383, 0.4961, 0.7479], ["O", 0.1787, 0.7932, 0.7531], ["O", 0.0839, 0.9402, 0.6375], ["O", 0.166, 0.8825, 0.5454], ["O", 0.9194, 0.5097, 0.539], ["Sc", 0.9732, 0.916, 0.5807], ["O", 0.7782, 0.7311, 0.9094], ["Si", 0.439, 0.1555, 0.6224], ["Si", 0.1173, 0.144, 0.4961], ["O", 0.8631, 0.3697, 0.4371], ["Si", 0.4712, 0.8059, 0.8923], ["O", 0.5652, 0.5723, 0.7389], ["O", 0.7782, 0.5574, 0.9556], ["O", 0.7668, 0.4842, 0.6017], ["O", 0.1542, 0.2255, 0.8021], ["O", 0.5637, 0.2308, 0.8969], ["O", 0.2978, 0.9018, 0.6049], ["O", 0.4987, 0.0978, 0.4503], ["Si", 0.5454, 0.8788, 0.5277], ["Si", 0.2251, 0.9292, 0.9014], ["O", 0.2238, 0.9756, 0.9499], ["O", 0.1561, 0.0288, 0.8728], ["O", 0.5992, 0.8842, 0.5736], ["O", 0.3809, 0.8889, 0.4339], ["O", 0.1724, 0.6727, 0.8219], ["Si", 0.7966, 0.0599, 0.7133], ["O", 0.9301, 0.3357, 0.6917], ["Si", 0.0456, 0.0509, 0.6738], ["O", 0.3147, 0.5027, 0.9604], ["O", 0.5885, 0.1367, 0.6157], ["O", 0.4375, 0.4435, 0.8967], ["Si", 0.9333, 0.3341, 0.9017], ["O", 0.5355, 0.2031, 0.5196], ["Si", 0.7895, 0.4536, 0.5533], ["O", 0.4884, 0.9774, 0.8085], ["O", 0.5578, 0.4633, 0.6403], ["O", 0.0465, 0.7015, 0.524], ["Si", 0.5902, 0.0388, 0.6556], ["Si", 0.8888, 0.6237, 0.9211], ["Si", 0.7127, 0.5642, 0.7284], ["O", 0.9372, 0.1173, 0.8157], ["O", 0.3311, 0.5308, 0.6438], ["O", 0.5036, 0.1733, 0.7582], ["O", 0.3604, 0.1143, 0.5811], ["O", 0.381, 0.7745, 0.7899], ["O", 0.0318, 0.2342, 0.524], ["Si", 0.4128, 0.0771, 0.7827], ["Si", 0.0182, 0.5619, 0.5074], ["O", 0.5349, 0.5424, 0.4642], ["Si", 0.2121, 0.8459, 0.641], ["O", 0.3954, 0.8559, 0.9879], ["O", 0.4145, 0.6815, 0.9124], ["O", 0.9522, 0.3406, 0.7787], ["O", 0.416, 0.411, 0.7069], ["Si", 0.2581, 0.6977, 0.7821], ["O", 0.9389, 0.4758, 0.9133], ["O", 0.8983, 0.0541, 0.6751], ["O", 0.3092, 0.0103, 0.755], ["O", 0.0996, 0.9998, 0.7169], ["O", 0.1674, 0.5139, 0.5848], ["O", 0.9786, 0.5668, 0.4597], ["O", 0.3928, 0.2916, 0.6348], ["O", 0.9861, 0.2516, 0.9417], ["O", 0.7649, 0.9149, 0.9655], ["O", 0.7891, 0.6773, 0.7489], ["O", 0.6093, 0.721, 0.976], ["Si", 0.1858, 0.7556, 0.5182], ["O", 0.6342, 0.2651, 0.823], ["O", 0.8287, 0.8317, 0.5971], ["O", 0.6296, 0.1189, 0.9865], ["O", 0.8692, 0.3735, 0.9968], ["O", 0.2742, 0.8709, 0.6853], ["O", 0.1647, 0.7028, 0.6365], ["O", 0.219, 0.2256, 0.4693], ["O", 0.2107, 0.7689, 0.4694], ["Si", 0.6836, 0.2114, 0.8685], ["O", 0.6861, 0.5241, 0.5252], ["Si", 0.6837, 0.8224, 0.6086], ["O", 0.9665, 0.7092, 0.9554], ["O", 0.6291, 0.9762, 0.5011], ["Si", 0.6753, 0.5512, 0.6341], ["Si", 0.3448, 0.5495, 0.9139], ["O", 0.7994, 0.9263, 0.7343], ["O", 0.7207, 0.1847, 0.4649], ["O", 0.0991, 0.1864, 0.6621], ["O", 0.3183, 0.2387, 0.9058], ["O", 0.9799, 0.6602, 0.8773], ["O", 0.1464, 0.4857, 0.5068], ["O", 0.1613, 0.797, 0.8952], ["Si", 0.763, 0.8162, 0.7672], ["O", 0.3504, 0.4083, 0.5416], ["Si", 0.4254, 0.4226, 0.6571], ["O", 0.1405, 0.6218, 0.9962], ["O", 0.0425, 0.0471, 0.4678], ["O", 0.6141, 0.8144, 0.7706]]}, "definitions": "The barrier for holes is the channel's valence edge less the insulator's, and that for electrons is the insulator's conduction edge less the channel's. By our own rule, the glass's valence edge passes over one filled level for every 20 anions, which in oxides usually puts it 0.2 to 0.7 eV under the highest, and with nitrogen can put it further. Its conduction edge passes over up to as many empty levels that are spread over fewer than ten atoms.", "run_times": ["r²SCAN and HSE06 on the channel's crystal in our DFT code (8 atoms): 26 s on 16 vCPUs (Intel Xeon).", "melt, quench and vibrations of the glass with PET-MAD, 6 runs (115 atoms): 929 to 3,135 s each on 4 vCPUs (AMD EPYC, Intel Xeon).", "r²SCAN relaxation of the glass in our DFT code, 6 runs (115 atoms): 183 to 496 s each on 16 vCPUs (AMD EPYC, Intel Xeon).", "levels of the glass in our DFT code, once with HSE06 and twice with dielectric-dependent PBE0, 6 runs (115 atoms): 244 to 432 s each on 16 vCPUs (AMD EPYC, Intel Xeon).", "melt and quench of the insulator on the channel with PET-MAD, 10 runs (231 atoms): 555 to 1,466 s each on 16 vCPUs (AMD EPYC, Intel Xeon).", "r²SCAN relaxation of the stack in our DFT code, 10 runs (231 atoms): 99 to 175 s each on 16 vCPUs (AMD EPYC, Intel Xeon)."]}